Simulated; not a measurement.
{"formula": "Ta3W2Mo3", "space_group": "Immm", "property": "relaxed structure and formation energy", "method": {"name": "r²SCAN", "program": "dft", "known_error": "On alloys and other crystals with few anions or none in our tests, it missed measured formation enthalpies by 0.05 eV per atom and volumes by 1.5% on average. Its competing phases and elements may have used one too. Put on one zero, their energies agreed within 0.13 meV per atom in nine of ten, but about one magnetic run in fifty ended in another state."}, "notes": ["A learned potential took the relaxation's first steps, and DFT finished it. No distortion of lower symmetry was looked for, except any that an order of spins or orbitals brings, so the crystal may be unstable against one.", "The values with spin–orbit coupling rest on a further run, with no atom moved. All the others leave it out.", "The hull is built from a list of measured and predicted phases of these elements, in the same method. Most of those were relaxed by a learned potential and then loosely by DFT, which in a few left the potential's cell as it was.", "In our tests the cohesive energies of 22 transition metals missed by 0.4 eV per atom on average, and a compound carries its elements' errors in proportion.", "The states at the Fermi level are averaged over about 0.1 eV.", "A label such as Ta1 counts that element's sites, in the structure's order.", "The formation energy is relative to bcc Ta, bcc W and bcc Mo."], "caution": "Some of these results are doubtful; see the notes after them.", "values": {"formation_energy_eV_per_atom": -0.181, "energy_above_hull_meV_per_atom": 0, "cohesive_energy_eV_per_atom": 7.27, "band_gap_eV": 0.0, "states_at_fermi_level_per_eV_per_atom": 0.44, "unenhanced_sommerfeld_coefficient_mJ_per_K2_per_mol_of_atoms": 1.03, "density_g_per_cm3": 15.13, "volume_Å3_per_atom": 16.44, "magnetic_order": "none", "formation_energy_with_spin_orbit_eV_per_atom": -0.183, "band_gap_with_spin_orbit_eV": 0.0, "states_at_fermi_level_with_spin_orbit_per_eV_per_atom": 0.46, "dimensions_of_bonding": 3, "is_polar": false, "nearest_neighbours_Å": {"W–Mo": 2.69, "Ta–Mo": 2.77}, "neighbours": {"Ta1": "8 Mo (4 at 2.77 and 4 at 2.83 Å) and 6 Ta at 3.20 Å", "Ta2": "6 Mo at 2.77 Å, 4 W (2 at 2.83 and 2 at 3.18 Å) and 4 Ta at 3.20 Å", "W": "4 Mo (2 at 2.69 and 2 at 3.20 Å), 6 W (4 at 2.77 and 2 at 3.20 Å) and 4 Ta (2 at 2.83 and 2 at 3.18 Å)", "Mo1": "8 Ta at 2.77 Å and 6 Mo (2 at 3.20 and 4 at 3.25 Å)", "Mo2": "4 W (2 at 2.69 and 2 at 3.20 Å), 6 Ta (4 at 2.77 and 2 at 2.83 Å) and 4 Mo (2 at 3.20 and 2 at 3.25 Å)"}, "lowest_mixture_of_other_formulas": [{"formula": "Ta2Mo3", "space_group": "I4/mmm", "share_of_atoms": 0.625, "formation_energy_eV_per_atom": -0.199, "structure_is_from": "Alexandria"}, {"formula": "TaW2", "space_group": "I4/mmm", "share_of_atoms": 0.375, "formation_energy_eV_per_atom": -0.119, "structure_is_from": "OQMD"}], "energy_above_that_mixture_meV_per_atom": -12}, "structure": {"cell": {"a": 3.2, "b": 4.523, "c": 18.177}, "sites": [["Ta", "2a", 0, 0, 0], ["Ta", "4j", 0.5, 0, 0.3756], ["W", "4i", 0, 0, 0.2473], ["Mo", "2c", 0.5, 0.5, 0], ["Mo", "4j", 0.5, 0, 0.1281]], "relaxed_in": "r²SCAN", "before_relaxation": {"source": "a guess, made by putting other elements into another crystal's structure, and relaxing or resizing it with learned potentials", "space_group": "Immm", "cell": {"a": 3.207, "b": 4.524, "c": 18.266}, "sites": [["Ta", "2a", 0, 0, 0], ["Ta", "4j", 0.5, 0, 0.376], ["W", "4i", 0, 0, 0.247], ["Mo", "2c", 0.5, 0.5, 0], ["Mo", "4j", 0.5, 0, 0.1289]]}}, "notes_on_the_results": {"notes": ["Learned potentials relaxed some other structures of this formula and put them higher, and DFT didn't calculate them, so one may still be lower. The nearest is in space group Pmmm, and is estimated to lie about 45 meV per atom higher.", "The relaxed crystal is itself among the listed phases, one built by analogy with a form of V₃W₂Mo₃.", "No lower state came from starting with parallel spins."]}, "run_times": {"relaxation_and_ground_state": ["The learned potential PET-MAD, first guess at the structure, which DFT may not use (8 atoms): 11 s on 4 vCPUs (AMD EPYC).", "r²SCAN single point, 5 runs (8 atoms): from 11 s (336 k-points, light settings) to 23 s (640 k-points) on 4 vCPUs (AMD EPYC), summing to 83 s.", "r²SCAN relaxation, 2 runs (8 atoms): 11 s (336 k-points, 6 steps) and 16 s (640 k-points, 5 steps) on 16 vCPUs (AMD EPYC).", "r²SCAN single point with band energies (8 atoms, 400 k-points, bands at 297 k-points): 11 s on 16 vCPUs (AMD EPYC).", "r²SCAN single point with density of states (8 atoms, 200 k-points, 1,600-point k-mesh for the density of states): 10 s on 16 vCPUs (AMD EPYC).", "r²SCAN+SOC single point with density of states (8 atoms, 200 k-points, 1,600-point k-mesh for the density of states): 37 s on 16 vCPUs (AMD EPYC).", "Together these used 29 vCPU-minutes."]}}